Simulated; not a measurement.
{"formula": "Sr5AuZn2", "space_group": "I4/mcm", "property": "electric field gradients and quadrupole couplings", "method": {"name": "r²SCAN", "program": "dft", "known_error": "These runs use's own PAW data, which differ from the ground state's."}, "notes": ["The gradients are for atoms at rest. Vzz is the tensor's principal value of largest size. A coupling is the size of eQVzz/h, for the isotope's tabulated quadrupole moment Q (Stone, IAEA, INDC(NDS)-0833, 2021). A site's number counts its element's sites in the structure's order.", "Spin–orbit coupling is left out, which can move the gradients at and beside Au. In our tests it moved some heavy elements' by next to nothing, and Bi's in Bi₂Se₃ by over half."], "caution": "Some of these results are doubtful; see the notes after them.", "values": {"sites": {"Sr1": {"Vzz_1e21_V_per_m2": 3.75, "asymmetry": 0.0, "isotope": "87Sr", "quadrupole_coupling_size_MHz": 27.7, "highest_NQR_line_MHz": 4.61}, "Sr2": {"Vzz_1e21_V_per_m2": 2.35, "asymmetry": 0.6, "isotope": "87Sr", "quadrupole_coupling_size_MHz": 17.3, "highest_NQR_line_MHz": 2.8}, "Au": {"Vzz_1e21_V_per_m2": -14.7, "asymmetry": 0.0, "Vzz_axis": "along c", "isotope": "197Au", "quadrupole_coupling_size_MHz": 194, "highest_NQR_line_MHz": 97.0}, "Zn": {"Vzz_1e21_V_per_m2": -3.93, "asymmetry": 0.51, "isotope": "67Zn", "quadrupole_coupling_size_MHz": 11.6, "highest_NQR_line_MHz": 3.33}}}, "structure": {"cell": {"a": 7.955, "c": 17.478}, "sites": [["Sr", "4c", 0, 0, 0], ["Sr", "16l", 0.1791, 0.6791, 0.1501], ["Au", "4a", 0, 0, 0.25], ["Zn", "8h", 0.3919, 0.8919, 0]], "relaxed_in": "r²SCAN", "starting_structure": "a calculated one from the Alexandria database"}, "ground_state": {"method": "r²SCAN", "program": "dft", "energy_above_hull_meV_per_atom": 28, "magnetic_order": "none"}, "notes_on_the_results": {"notes": ["By Löwdin's projections in the DFT code, Au's d orbitals hold 9.69 electrons, and dxy + dx²−y² − (dxz + dyz)/2 − dz² is 0.00, with z along the axis of Vzz. These counts move charge from anions to cations, so they compare only between sites with like neighbours, and to about 0.03 electron. A positive imbalance makes Vzz more positive, but uneven p orbitals, which aren't counted, often outweigh it.", "The gradient at Au is less sure than the known error says. Those of linear gold(I) were 11 to 38% too small, and those of square-planar gold(III) up to 1.9 mm/s off, most of all where the measured one is near zero.", "At Sr1, Sr2 and Zn, a coarser mesh of k-points may change the gradient by up to a quarter, or by 0.04 × 10²¹ V/m² where it is small."]}, "run_times": {"this_property": ["r²SCAN single point with electric field gradients (16 atoms, 392 k-points): 2.3 min on 4 vCPUs (Intel Xeon).", "r²SCAN single point with electric field gradients on a coarser k-mesh as a check (16 atoms, 200 k-points): 75 s on 4 vCPUs (Intel Xeon).", "r²SCAN single point (16 atoms, 200 k-points): 19 s on 16 vCPUs (AMD EPYC).", "Together these used 19 vCPU-minutes."]}}